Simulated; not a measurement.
{"formula": "Rh5CuZn2B2", "space_group": "P4/mbm", "property": "relaxed structure and formation energy", "method": {"name": "r²SCAN", "program": "dft", "known_error": "On alloys and other crystals with few anions or none in our tests, it missed measured formation enthalpies by 0.05 eV per atom and volumes by 1.5% on average. Its competing phases and elements may have used any of our builds. Put on one zero, their energies agreed within 0.13 meV per atom in nine of ten, but about one magnetic run in fifty ended in another state."}, "notes": ["A learned potential took the relaxation's first steps, and DFT finished it. No distortion of lower symmetry was looked for, except any that an order of spins or orbitals brings, so the crystal may be unstable against one.", "The hull is built from a list of measured and predicted phases of these elements, in the same method. Most of those were relaxed by a learned potential and then loosely by DFT, which in a few left the potential's cell as it was.", "In our tests the cohesive energies of 22 transition metals missed by 0.4 eV per atom on average, and a compound carries its elements' errors in proportion.", "The states at the Fermi level are averaged over about 0.1 eV.", "A label such as Rh1 counts that element's sites, in the structure's order.", "Our list of phases has no other structure of this formula, so none was compared."], "structure": {"cell": {"a": 9.248, "c": 2.842}, "sites": [["Rh", "2c", 0, 0.5, 0.5], ["Rh", "8j", 0.0723, 0.2142, 0.5], ["Cu", "2a", 0, 0, 0], ["Zn", "4g", 0.1772, 0.6772, 0], ["B", "4g", 0.3711, 0.8711, 0]], "relaxed_in": "r²SCAN", "before_relaxation": {"source": "a calculated one from the Alexandria database", "space_group": "P4/mbm", "cell": {"a": 9.368, "c": 2.867}, "sites": [["Rh", "2c", 0, 0.5, 0.5], ["Rh", "8j", 0.0717, 0.215, 0.5], ["Cu", "2a", 0, 0, 0], ["Zn", "4g", 0.1773, 0.6773, 0], ["B", "4g", 0.3715, 0.8715, 0]]}}, "values": {"formation_energy_eV_per_atom": -0.348, "energy_above_hull_meV_per_atom": 36, "cohesive_energy_eV_per_atom": 4.99, "band_gap_eV": 0.0, "states_at_fermi_level_per_eV_per_atom": 0.38, "unenhanced_sommerfeld_coefficient_mJ_per_K2_per_mol_of_atoms": 0.89, "density_g_per_cm3": 9.98, "volume_Å3_per_atom": 12.15, "magnetic_order": "none", "dimensions_of_bonding": 3, "is_polar": false, "nearest_neighbours_Å": {"Rh–B": 2.1, "Rh–Cu": 2.53, "Zn–B": 2.54}, "neighbours": {"Rh1": "4 B at 2.20 Å, 4 Zn at 2.72 Å and 6 Rh (4 at 2.73 and 2 at 2.84 Å)", "Rh2": "2 B at 2.10 Å (85° apart), 2 Cu at 2.53 Å, 6 Rh at 2.73 to 2.96 Å and 4 Zn (2 at 2.74 and 2 at 2.89 Å)", "Cu": "8 Rh at 2.53 Å and 2 Cu at 2.84 Å", "Zn": "3 B (1 at 2.54 and 2 at 2.87 Å), 10 Rh (2 at 2.72, 4 at 2.74 and 4 at 2.89 Å) and 2 Zn at 2.84 Å", "B": "6 Rh (4 at 2.10 and 2 at 2.20 Å) and 3 Zn (1 at 2.54 and 2 at 2.87 Å)"}, "shortest_distances_of_other_pairs_Å": {"Cu–Zn": 3.41}, "lowest_mixture_of_other_formulas": [{"formula": "Rh2ZnB", "space_group": "Cmcm", "share_of_atoms": 0.8, "formation_energy_eV_per_atom": -0.48, "structure_is_from": "OQMD"}, {"formula": "Cu", "share_of_atoms": 0.1}, {"formula": "Rh", "share_of_atoms": 0.1}], "energy_above_that_mixture_meV_per_atom": 36}, "notes_on_the_results": {"notes": ["The formation energy is relative to fcc Rh, fcc Cu, hcp Zn and α-rhombohedral B.", "No lower state came from starting with parallel or opposed spins."]}, "run_times": {"relaxation_and_ground_state": ["The learned potential PET-MAD, first guess at the structure, which DFT may not use (20 atoms): 19 s on 4 vCPUs (Intel Xeon).", "r²SCAN single point, 7 runs (20 atoms): from 12 s (126 k-points, light settings) to 48 s (126 k-points, spin-polarised, light settings) on 4 vCPUs (Intel Xeon), summing to 3.0 min.", "r²SCAN single point, 6 runs: from 14 s (20 atoms, 352 k-points) to 42 s (40 atoms, 72 k-points, spin-polarised, light settings) on 16 vCPUs (Intel Xeon), summing to 2.7 min.", "r²SCAN relaxation, 2 runs (20 atoms, 4 steps): 14 s (144 k-points) and 22 s (352 k-points) on 16 vCPUs (Intel Xeon).", "r²SCAN single point with band energies (20 atoms, 180 k-points, bands at 120 k-points): 35 s on 16 vCPUs (Intel Xeon).", "Together these used 76 vCPU-minutes."]}}